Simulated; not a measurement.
{"formula": "RuSbAs", "space_group": "Pmn2_1", "property": "Seebeck coefficient against doping and temperature", "of": {"carriers": "electrons"}, "method": {"name": "Boltzmann equation at a constant relaxation time, on HSE06's bands with spin–orbit coupling", "program": "The DFT code and BoltzTraP2 26.3.1", "known_error": "In our tests on 16 doped crystals with gaps under 1 eV in r²SCAN, it missed 66 measured coefficients by 20 μV/K in the median, and nine in ten by under 70. Our tests had bands that were fitted to HSE06's levels at fewer k-points."}, "notes": ["Each mass is that of one parabolic band with as many electrons and the same conductivity or Seebeck coefficient. Those are of the electrons alone, and count the undoped crystal's own among them.", "The values without an axis are for grains of all orientations side by side.", "While one sign of carrier conducts, the coefficient depends on how the relaxation time changes with energy, and not on its length. The second set of values has scattering in proportion to the density of states, which in doped crystals missed measurements by more, nearly always falling short, and sometimes had the wrong sign.", "Doping only moves the Fermi level in the static crystal's bands, which is crude at 10²¹ per cm³. Phonon drag and polarons are left out, and whether the crystal can be so doped or so heated isn't calculated."], "caution": "Some of these results are doubtful; see the notes after them.", "structure": {"cell": {"a": 3.117, "b": 5.703, "c": 6.463}, "sites": [["Ru", "2a", 0, 0.2298, 0], ["Sb", "2a", 0, 0.4205, 0.369], ["As", "2a", 0, 0.066, 0.6432]], "relaxed_in": "r²SCAN", "starting_structure": "a calculated one from the Open Quantum Materials Database"}, "values": {"net_doping_per_cm3": [1e+18, 1e+19, 1e+20, 1e+21], "seebeck_coefficient_microvolt_per_K": {"300 K": [-479, -288, -130, -37], "600 K": [-579, -395, -210, -75], "900 K": [-52, -407, -266, -113]}, "seebeck_coefficient_with_scattering_by_density_of_states_microvolt_per_K": {"300 K": [-397, -208, -77, -16], "600 K": [-506, -318, -146, -31], "900 K": [-256, -361, -195, -48]}, "seebeck_coefficient_by_axis_microvolt_per_K": {"a": {"300 K": [-482, -290, -132, -38], "600 K": [-587, -399, -214, -79], "900 K": [-180, -428, -271, -119]}, "b": {"300 K": [-476, -284, -127, -34], "600 K": [-575, -390, -205, -69], "900 K": [-102, -407, -258, -104]}, "c": {"300 K": [-482, -290, -133, -39], "600 K": [-569, -400, -215, -79], "900 K": [224, -353, -271, -117]}}, "conductivity_over_relaxation_time_1e18_per_ohm_m_s": {"300 K": [0.045, 0.45, 4.3, 37], "600 K": [0.043, 0.42, 4.1, 36], "900 K": [0.16, 0.43, 3.9, 35]}, "conductivity_over_relaxation_time_by_axis_1e18_per_ohm_m_s": {"a": {"300 K": [0.058, 0.58, 5.7, 51], "600 K": [0.057, 0.56, 5.5, 51], "900 K": [0.19, 0.57, 5.3, 49]}, "b": {"300 K": [0.055, 0.55, 5.1, 41], "600 K": [0.051, 0.5, 4.8, 39], "900 K": [0.18, 0.49, 4.5, 37]}, "c": {"300 K": [0.021, 0.21, 2.0, 19], "600 K": [0.02, 0.2, 2.0, 18], "900 K": [0.12, 0.22, 1.9, 18]}}, "undoped_seebeck_coefficient_microvolt_per_K": {"300 K": 258, "600 K": 147, "900 K": 93}, "undoped_seebeck_coefficient_with_scattering_by_density_of_states_microvolt_per_K": {"300 K": 147, "600 K": -113, "900 K": -167}, "undoped_seebeck_coefficient_by_axis_microvolt_per_K": {"a": {"300 K": 41, "600 K": -14, "900 K": -46}, "b": {"300 K": 214, "600 K": 85, "900 K": 37}, "c": {"300 K": 679, "600 K": 460, "900 K": 353}}, "undoped_conductivity_over_relaxation_time_1e18_per_ohm_m_s": {"300 K": 1.8e-06, "600 K": 0.0073, "900 K": 0.16}, "undoped_conductivity_over_relaxation_time_by_axis_1e18_per_ohm_m_s": {"a": {"300 K": 2e-06, "600 K": 0.008, "900 K": 0.18}, "b": {"300 K": 2.2e-06, "600 K": 0.0081, "900 K": 0.17}, "c": {"300 K": 1.2e-06, "600 K": 0.0057, "900 K": 0.13}}, "undoped_carriers_of_each_sign_per_cm3": {"300 K": 17000000000000.0, "600 K": 7.6e+16, "900 K": 1.9e+18}, "fermi_level_above_the_conduction_band_bottom_eV": {"300 K": [-0.07, -0.01, 0.08, 0.31], "600 K": [-0.21, -0.09, 0.05, 0.3], "900 K": [-0.31, -0.19, 0.0, 0.28]}, "conductivity_mass_in_electron_masses": {"300 K": [0.63, 0.63, 0.66, 0.76], "600 K": [0.67, 0.67, 0.69, 0.78], "900 K": [0.71, 0.71, 0.72, 0.81]}, "seebeck_mass_in_electron_masses": {"300 K": [0.9, 0.92, 1.1, 1.2], "600 K": [1.1, 1.1, 1.1, 1.3], "900 K": [1.2, 1.2, 1.2, 1.4]}, "highest_power_factor_over_relaxation_time_1e10_W_per_m_K2_s": {"300 K": 7.3, "600 K": 22, "900 K": 45}, "doping_at_that_power_factor_per_cm3": {"300 K": 1e+20, "600 K": 4e+20, "900 K": 1e+21}, "seebeck_coefficient_at_that_power_factor_microvolt_per_K": {"300 K": -111, "600 K": -125, "900 K": -113}, "gap_of_these_bands_eV": 0.72}, "ground_state": {"method": "r²SCAN", "program": "dft", "energy_above_hull_meV_per_atom": 23, "magnetic_order": "none"}, "notes_on_the_results": {"notes": ["HSE06's levels were calculated at every k-point. A rough fit to them, from r²SCAN's bands, served only to choose the first of those k-points.", "The bands have a gap of 0.72 eV. HSE06 was made self-consistent on a thin k-mesh, which can widen a narrow gap by about 0.05 eV.", "Within 0.3 eV of their bottom, the conduction bands have minima at a point near k = (0.25, 0, 0) (2 valleys, in one spin–orbit branch) and at a point near k = (0.25, 0, 0) (2 valleys, in one spin–orbit branch, 0.05 eV higher). Here k is in the reciprocal axes of the conventional cell. Valleys with a barrier of under 15 meV between them count as one. Where the coupling parts the spins, a valley that is named for a point may lie beside it. Where two bands cross, the interpolation can make the crossing look like a valley.", "The sums count the calculated bands' states within 1.2 eV of the band edges, with BoltzTraP2's limit on the Fermi function's argument (fd._FD_XMAX) set to 60. For the second set, our script finds the mean squared velocity at each energy in bins of 0.005 meV, on up to eight randomly shifted k-meshes.", "BoltzTraP2 interpolated the bands from 574 k-points that symmetry leaves distinct, and misses further points near the edges by about 1 meV. As a check, the sums were repeated with those further points in the interpolation, with other random shifts. That changes the given tables of Seebeck coefficients and conductivities by 1% or less, with a coefficient's size taken as at least 86 μV/K and at most 500.", "The undoped crystal's own electrons and holes change the coefficient by 10 μV/K or more up to 10¹⁸ per cm³ at 600 K and up to 10¹⁹ at 900 K, and the second set's often at heavier doping and lower temperature too. Those values hang on the gap, and on giving electrons and holes the same relaxation time.", "The undoped values hang on the gap, and the coefficient above all on the assumption that electrons and holes have the same relaxation time. At 600 and 900 K the two sets disagree even in its sign, so the bands alone don't settle it. At 300 and 600 K they hold only for a perfect crystal, since a real one's defects can outnumber so few carriers.", "The highest power factor is sought among the dopings of 10¹⁷ to 10²¹ per cm³ that give the coefficient the carriers' own sign, and leave the Fermi level within 0.5 eV of the gap. At 900 K it is still rising at one of those limits.", "The remaining notes are on the crystal's structure and ground state.", "In r²SCAN, a gap as narrow as this crystal's is often half the real one, or less."]}, "run_times": {"this_property": ["r²SCAN+SOC single point with band energies, 7 runs (6 atoms, 168 k-points): from 13 s (bands at 50 k-points) to 26 s (bands at 148 k-points) on 16 vCPUs (AMD EPYC), summing to 2.2 min.", "r²SCAN+SOC single point with band energies, 2 runs (6 atoms, 168 k-points): 30 s (bands at 14 k-points) and 32 s (bands at 15 k-points) on 4 vCPUs (Intel Xeon).", "Gaussian-process model of a hybrid's correction to the bands, 5 runs: 3 to 5 s each on 4 vCPUs (AMD EPYC), summing to 18 s.", "HSE06+SOC single point with band energies, 4 runs (6 atoms, 32 k-points, light settings): from 63 s (bands at 20 k-points) to 75 s (bands at 25 k-points) on 16 vCPUs, summing to 4.5 min.", "HSE06+SOC single point with band energies, 5 runs (6 atoms, 32 k-points, light settings): from 1.7 min (bands at 12 k-points) to 20 min (bands at 216 k-points) on 16 vCPUs (Intel Xeon), summing to 55 min.", "BoltzTraP2, band interpolation and Boltzmann transport, 2 runs (6 atoms, 16 bands): 75 s (614 irreducible k-points) and 77 s (574 irreducible k-points) on 4 vCPUs (Intel Xeon).", "BoltzTraP2, band interpolation and search for valleys (6 atoms, 16 bands, 574 irreducible k-points): 37 s on 4 vCPUs (Intel Xeon).", "Together these used 17 vCPU-hours."]}}